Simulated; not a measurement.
{"formula": "Na3Sc2PaS6", "space_group": "C2/m", "property": "Bader charges", "method": {"name": "r²SCAN, with Bader's analysis of the density", "program": "our DFT code", "known_error": "In our tests on over 100 crystals, our DFT code's and VASP's mean charges of an element differed by 0.01 e in the median, and by about 0.3 e at most, in perchlorates, where our DFT code's match a calculation with all the electrons."}, "notes": ["A Bader charge is not an oxidation state: in a salt it's usually smaller, and in an alloy it also counts how the atoms share the space.", "Our own script averages the atoms' charges, and gives any maximum of the density on a bond between two like atoms of a non-metal or metalloid to those atoms.", "Electrons between the atoms, as in an electride, count as an atom's unless the density has a maximum there.", "The values leave out spin–orbit coupling.", "The remaining notes are on the crystal's structure and ground state.", "Few compounds of Pa have been made, so a missing competing phase is likelier than usual.", "A partly filled 5f shell has several states in r²SCAN, and a calculation can end in one that is up to 0.1 eV per atom above the lowest, with another gap and another ranking of the magnetic orders.", "r²SCAN puts the filled 5f levels of protactinium too high and the empty ones too low, which can close a gap.", "r²SCAN can give a metal moments that are too large, or that the real one lacks, and can choose the wrong order."], "caution": "The crystal's structure or ground state is in some doubt; see the notes after the results.", "structure": {"cell": {"a": 6.654, "b": 11.53, "c": 6.997, "beta": 108.52}, "sites": [["Na", "2a", 0, 0, 0], ["Na", "4g", 0, 0.3343, 0], ["Sc", "4h", 0, 0.1668, 0.5], ["Pa", "2d", 0, 0.5, 0.5], ["S", "4i", 0.2304, 0, 0.7249], ["S", "8j", 0.2472, 0.3277, 0.7243]], "relaxed_in": "r²SCAN", "starting_structure": "a calculated one from the Alexandria database"}, "values": {"mean_charges_e": {"Na": 0.86, "Sc": 1.8, "Pa": 2.15, "S": -1.39}, "mean_basin_volumes_Å3": {"Na": 9.1, "Sc": 10.7, "Pa": 20.1, "S": 31.0}}, "ground_state": {"method": "r²SCAN", "program": "our DFT code", "energy_above_hull_meV_per_atom": 35, "magnetic_order": "antiferromagnetic"}, "notes_on_the_results": {"notes": ["The remaining notes are on the crystal's structure and ground state.", "The ground state's moments on protactinium are the spins alone, without the orbital moments that spin–orbit coupling brings. The real moments on protactinium, and their order, may be quite different, or they may vanish."]}, "run_times": {"this_property": ["Our DFT code, r²SCAN single point with Bader charges (24 atoms, 225 k-points, spin-polarised): 79 s on 16 vCPUs (AMD EPYC)."]}}